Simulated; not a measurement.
{"formula": "Hf3Ta2Ge3", "space_group": "P6_3/mcm", "property": "plasma frequency and Fermi velocity", "method": {"name": "r²SCAN", "program": "The DFT code and BoltzTraP2 26.3.1", "known_error": "In our tests on 28 metals, its plasma frequencies missed the measured ones by 13% in the median and were mostly too high, most of all in the magnets Fe and FeSn, at 1.7 and 2.6 times the measured."}, "notes": ["BoltzTraP2 interpolated the bands from 1008 irreducible k-points. The sums over the Fermi surface are at 300 K, without spin–orbit coupling. The plasma frequency is Drude's, unscreened. All electrons are taken to have one mean free path λ, which isn't calculated. Correlations that make electrons heavier are left out."], "structure": {"cell": {"a": 7.854, "c": 5.392}, "sites": [["Hf", "6g", 0.2556, 0, 0.25], ["Ta", "4d", "1/3", "2/3", 0], ["Ge", "6g", 0.6095, 0, 0.25]], "relaxed_in": "r²SCAN", "starting_structure": "a calculated one from the Alexandria database"}, "values": {"plasma_frequency_eV": 2.69, "rms_fermi_velocity_1e5_m_per_s": 3.12, "resistivity_times_mean_free_path_1e-16_ohm_m2": 24.0, "lowest_plasma_frequency_eV": 2.19, "highest_plasma_frequency_eV": 3.49, "resistivity_times_mean_free_path_along_best_axis_1e-16_ohm_m2": 16.9, "resistivity_times_mean_free_path_along_worst_axis_1e-16_ohm_m2": 30.4}, "ground_state": {"method": "r²SCAN", "program": "dft", "energy_above_hull_meV_per_atom": 15, "magnetic_order": "none"}, "notes_on_the_results": {"notes": ["The plasma frequency is 2.19 eV in the ab plane and 3.49 along c, with a root mean square of 2.69. On their own k-mesh, these sums have 0.51 states per eV and atom at the Fermi level.", "The resistivity times λ is 30.4 × 10⁻¹⁶ Ω m² in the ab plane and 16.9 along c, with a harmonic mean of 24.0."]}, "run_times": {"this_property": ["r²SCAN single point with band energies, 9 runs (16 atoms, 200 k-points): from 7 s (bands at 35 k-points) to 2.2 min (bands at 1,008 k-points) on 16 vCPUs, summing to 7.1 min.", "BoltzTraP2, band interpolation and Boltzmann transport, 5 runs (16 atoms): from 2 s (7 bands, 35 irreducible k-points) to 10 s (8 bands, 1,008 irreducible k-points) on 4 vCPUs (Intel Xeon), summing to 22 s.", "Together these used 1.9 vCPU-hours."]}}